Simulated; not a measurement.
{"formula": "Ga3AlO6", "space_group": "R-3", "property": "point defect", "of": {"defect": "interstitial H"}, "method": {"name": "HSE06 supercell at one k-point, with the atoms relaxed from where r²SCAN left them after a search in PBEsol, and corrected for its size, with r²SCAN's changes of energy in a larger supercell of 220 atoms", "program": "VASP 6.6.1, with our DFT code for the band gap and the permittivities, and pydefect 0.10.1 for the correction", "known_error": "Hydrogen's levels were 0.09 eV from measured ones on average in eight semiconductors, though in wide gaps it came out deep where a shallow state is also seen; those tests had no larger supercell and no relaxation in the hybrid."}, "notes": ["Charges from +1 to −1 were calculated, in a supercell of 80 atoms whose images lie 9.9 Å apart. There, at one mean-value k-point, away from Γ, VASP relaxed 20 defect structures with PBEsol, and then, with r²SCAN, the best at each charge that the defect held. A relaxation stops, often at its first step in the second functional, once it is predicted to gain under 4 meV more in the first or 8 meV in the second, and that gain is counted. One that runs out of steps may have up to 50 meV left. The size correction (after Kumagai and Oba) uses a static permittivity of 11.5 to 16.3 by axis.", "Only its likeliest places were calculated, so a lower one may have been missed. Only the nearest neighbours are listed, so longer bonds may be left out.", "The remaining notes are on the crystal's structure and ground state.", "The gap in r²SCAN is typically 20 to 30% too narrow, by our tests."], "caution": "Some of these results are doubtful; see the notes after them.", "values": {"host_band_gap_eV": 5.29, "stable_charges": [1, -1], "transition_levels": [{"charges": "+1/-1", "above_valence_band_eV": 4.98, "below_conduction_band_eV": 0.31}]}, "structure": {"cell": {"a": 4.929, "c": 26.675}, "sites": [["Ga", "6c", 0, 0, 0.0737], ["Ga", "6c", 0, 0, 0.1784], ["Ga", "6c", 0, 0, 0.3213], ["Al", "6c", 0, 0, 0.4258], ["O", "18f", 0.001, 0.2994, 0.3759], ["O", "18f", 0.0109, 0.6955, 0.1246]], "relaxed_in": "r²SCAN", "starting_structure": "an ordered model of a disordered alloy, made by putting other elements into a structure from the Materials Project or the Crystallography Open Database and relaxing it with the learned potential PET-OMat"}, "ground_state": {"method": "r²SCAN", "program": "our DFT code", "energy_above_hull_meV_per_atom": 21, "magnetic_order": "none"}, "notes_on_the_results": {"notes": ["VASP then relaxed the perfect cell and three of the defect's structures in HSE06, on the same lattice. The perfect cell's atoms hardly moved. The valence-band top is the perfect cell's highest level, moved by r²SCAN's step from its k-point to the true top. The gap of 5.29 eV is HSE06's by our DFT code on r²SCAN's structure, plus the 0.01 eV by which relaxing widened it at the cell's k-point.", "With r²SCAN, VASP also relaxed the states that are stable or nearly so in a larger supercell, of 220 atoms whose images lie 13.0 Å apart, and corrected them likewise. That changed their energies by +0.02 eV at +1, −0.01 eV at 0 and −0.01 eV at −1. HSE06 wasn't run in that cell, and its energies at those charges are given the same changes.", "As the Fermi level rises through the gap, the defect's charge goes from +1 to −1. (+1/−1) lies 4.98 eV above the valence-band top and 0.31 eV below the conduction-band bottom. It takes more than one electron at once (negative U), and there the charge 0 lies 0.29 eV higher by a hydrogen-like estimate.", "Counting from the valence-band top, the study from r²SCAN's energies, in HSE06's gap of 5.28 eV on r²SCAN's structure, has (+1/−1) at 4.89 eV.", "At a charge of +1, it has 1 O at 0.99 Å. At a charge of −1, it has 2 Ga at 1.72 Å.", "The defect's own relaxation in HSE06 gained 0.01 eV at +1, 0.01 eV at 0 and 0.01 eV at −1.", "From H₂ gas at 1000 K and 1 bar, whatever else that would form, H⁺ costs −2.00 eV with the Fermi level at the valence-band top.", "HSE06 often makes so wide a gap too narrow, by a few tenths of an eV or, in the widest, by over 2 eV, so levels may lie further from one edge or both than is given, and one just inside the true gap may be missed."]}, "run_times": {"this_property": ["Our DFT code, r²SCAN single point (20 atoms, 50 k-points): 4 s on 4 vCPUs (AMD EPYC).", "Our DFT code, HSE06 single point with band energies (20 atoms, 32 k-points, bands at 2 k-points): 32 s on 16 vCPUs (AMD EPYC).", "Our DFT code, r²SCAN single point with band energies (20 atoms, 108 k-points, bands at 4 k-points): 10 s on 4 vCPUs (AMD EPYC).", "Our DFT code, r²SCAN DFPT Γ-point phonons, permittivity and Born charges with their ground state (20 atoms, 50 k-points, further k-points of its own for the field's response): 22 s on 16 vCPUs (AMD EPYC).", "pydefect, finite-size charge corrections, 27 runs: 2 to 3 s each on 4 vCPUs, summing to 63 s.", "Its runs, timed or not, include those on the perfect crystal, and the semilocal search for the defect's structures."]}}